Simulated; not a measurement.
{"formula": "Y3ScMg", "space_group": "C2/m", "property": "plasma frequency and Fermi velocity", "method": {"name": "r²SCAN", "program": "The DFT code and BoltzTraP2 26.3.1", "known_error": "In our tests on 28 metals, its plasma frequencies missed the measured ones by 13% in the median and were mostly too high, most of all in the magnets Fe and FeSn, at 1.7 and 2.6 times the measured."}, "notes": ["BoltzTraP2 interpolated the bands from 2209 irreducible k-points. The sums over the Fermi surface are at 300 K, without spin–orbit coupling. The plasma frequency is Drude's, unscreened. All electrons are taken to have one mean free path λ, which isn't calculated. Correlations that make electrons heavier are left out.", "These are the figures of the magnetic order that is given, and can change much with that order.", "The remaining notes are on the crystal's structure and ground state.", "r²SCAN can give a metal moments that are too large, or that the real one lacks, and can choose the wrong order."], "structure": {"cell": {"a": 12.807, "b": 3.549, "c": 14.023, "beta": 110.61}, "sites": [["Y", "4i", 0.0118, 0, 0.3833], ["Y", "4i", 0.1211, 0, 0.9773], ["Y", "4i", 0.3856, 0, 0.794], ["Sc", "4i", 0.2906, 0, 0.4214], ["Mg", "4i", 0.3316, 0, 0.2017]], "relaxed_in": "r²SCAN", "starting_structure": "a calculated one from the Alexandria database"}, "values": {"plasma_frequency_eV": 1.57, "rms_fermi_velocity_1e5_m_per_s": 2.05, "resistivity_times_mean_free_path_1e-16_ohm_m2": 45.1, "lowest_plasma_frequency_eV": 0.69, "highest_plasma_frequency_eV": 2.28, "resistivity_times_mean_free_path_along_best_axis_1e-16_ohm_m2": 23.0, "resistivity_times_mean_free_path_along_worst_axis_1e-16_ohm_m2": 165}, "ground_state": {"method": "r²SCAN", "program": "dft", "energy_above_hull_meV_per_atom": 60, "magnetic_order": "antiferromagnetic"}, "notes_on_the_results": {"notes": ["The plasma frequency is 2.28 eV along b, 1.29 at 2° from a and 0.69 at 2° from the normal to the ab plane, with a root mean square of 1.57. On their own k-mesh, these sums have 0.67 states per eV and atom at the Fermi level.", "The resistivity times λ is 23.0 × 10⁻¹⁶ Ω m² along b, 59.3 at 4° from a and 165 at 4° from the normal to the ab plane, with a harmonic mean of 45.1."]}, "run_times": {"this_property": ["r²SCAN single point with band energies, 14 runs (20 atoms, 196 k-points, spin-polarised): from 86 s (bands at 48 k-points) to 3.6 min (bands at 400 k-points) on 16 vCPUs (AMD EPYC), summing to 39 min.", "BoltzTraP2, band interpolation and Boltzmann transport, 5 runs (20 atoms): from 5 s (36 bands, 48 irreducible k-points) to 39 s (38 bands, 2,209 irreducible k-points) on 4 vCPUs (AMD EPYC), summing to 65 s.", "Together these used 10 vCPU-hours."]}}